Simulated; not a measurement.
{"formula": "Er2Co2Al", "space_group": "Immm", "property": "phonon-limited electrical resistivity", "method": {"name": "An attempt at harmonic phonons and their coupling to the electrons by linear response in r²SCAN, without spin–orbit coupling, and then at the Boltzmann equation, whose result our own script scales to the converged plasma energy", "program": "our DFT code", "known_error": "In our tests it gave 0.35 to 1.6 times the measured resistivities of 37 compounds, and typically 0.85 times, but no crystal in those tests has 4f moments."}, "notes": ["Spin fluctuations are left out, and if they are strong here they would add to the resistivity. The 4f moments of Er, which would scatter the carriers too, are left out.", "The remaining notes are on the crystal's structure and ground state.", "Er is calculated as trivalent, with its 4f electrons held in the core, so their moment and levels are left out. Its PAW file is pslibrary's, regenerated with an added f projector that was set by agreement with VASP.", "r²SCAN puts the magnetic metals Cr, Fe and Co too low in energy beside many of their compounds, so one that has been made can seem unstable, most of all where that element is among its competing phases.", "r²SCAN can give a metal moments that are too large, or that the real one lacks, and can choose the wrong order."], "caution": "Some of these results are doubtful; see the notes after them.", "structure": {"cell": {"a": 4.087, "b": 5.299, "c": 8.328}, "sites": [["Er", "4i", 0, 0, 0.2945], ["Co", "4g", 0, 0.2858, 0], ["Al", "2b", 0, 0.5, 0.5]], "relaxed_in": "r²SCAN", "starting_structure": "a calculated one from the Open Quantum Materials Database"}, "values": {"resistivity_300K_microohm_cm": null}, "ground_state": {"method": "r²SCAN", "program": "our DFT code", "energy_above_hull_meV_per_atom": 5, "magnetic_order_without_4f_moments": "antiferromagnetic"}, "notes_on_the_results": {"notes": ["No value is given. The ground state has moments, which a run in PBEsol didn't keep, and this calculation is of the crystal without them.", "The run's numbers follow all the same. They may be far off.", "Our DFT code relaxed the crystal again in r²SCAN, where its volume is 2.3% smaller and its cell's proportions change by 4%. Linear response gave its harmonic phonons and their coupling to the electrons, on a mesh that stands for a supercell 11 Å wide. The electrons' smearing of 0.4 eV, with which the phonons were calculated, can hide a weak charge-density wave. For the sums over the Fermi surface, the phonons and their coupling were interpolated onto a much denser mesh.", "By the Boltzmann equation, phonons give a perfect crystal 57.4 μΩ cm at 300 K, as the inverse of its mean conductivity. It is 34.5 along a, 93.2 along b and 79.7 along c.", "Carriers, in r²SCAN: a plasma energy of 3.29 eV, 0.81 states per eV per atom at the Fermi level, and a root mean square speed of 0.30 × 10⁶ m/s. The plasma energy is a root mean square over directions. It is 4.15 along a, 2.78 along b and 2.76 along c. The density of states is averaged over much less than 0.1 eV, and a mean over that range differs from it.", "Scattering: λ = 0.62, and λ_tr = 0.56 with each collision counted by how much it turns the current. Half of λ_tr comes from phonons under 15.5 meV. The lifetime, by Drude's formula, is 7.85 fs.", "In μΩ cm, the resistivity is 1207 λ_tr over the square of the plasma energy in eV, times 0.96 for how fully 300 K excites the phonons, and times 0.96 for the rest: the current favours the states that scatter least, and the bands change within kT of the Fermi level. With only the temperature and the phonons' excitation changed, as in Ziman's formula, it rises by 0.357% per K at 300 K, and falls to 9.84 μΩ cm at 77 K, where that formula errs high. Half of the resistivity at 77 K comes from phonons under 13.0 meV.", "The mean free path, weighted by the current, is 3.30 nm. A square wire 8 nm wide along a, the best of three directions at right angles, would have 42.8 μΩ cm, if its walls scatter every electron diffusely. Wires in other directions may differ: in our two tests on cubic metals, they gave up to 7% more in NiAl, and about twice as much in ReO₃.", "By Drude's formula, the resistivity is scaled from the plasma energy on the Fermi surface's mesh to the converged one. The mean free path isn't scaled, and its change with the mesh isn't given. With an eighth of the points on the mesh for the Fermi surface, the resistivity comes out within 1%, and the wire's differs by 1%. The full mesh's density of states is within 3% of the converged one. The phonons' own mesh wasn't refined. At q = (0, 0.5, 0.5) and q = (0.5, 0, 0.5) in the reciprocal axes of the cell that is given, where a distortion would double the primitive cell, the phonons are merely interpolated, so an instability there could be missed."]}, "run_times": {"this_property": ["Our DFT code, r²SCAN single point, 2 runs (5 atoms): 7 s (120 k-points) and 16 s (1,080 k-points) on 4 vCPUs.", "Our DFT code, r²SCAN relaxation (5 atoms, 480 k-points, 7 steps): 20 s on 4 vCPUs (AMD EPYC).", "Our DFT code, r²SCAN DFPT electron–phonon coupling with its ground state, Boltzmann resistivity and Eliashberg equations (5 atoms, 432 k-points, 16-point q-mesh, 8,192-point fine k- and q-mesh): 17 min on 60 vCPUs (AMD EPYC).", "Together these used 17 vCPU-hours."]}}